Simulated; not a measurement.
{"formula": "La2ScCo9", "space_group": "R-3m", "property": "magnetic ground state among collinear orders", "method": {"name": "r²SCAN", "program": "dft", "known_error": "On metals of V to Ni other than oxides and halides in our tests, it told rightly whether a magnet has a net moment or is an antiferromagnet in 82 of 96, made strong magnets' net moments 14% too large on average, and gave moments to 13 of 22 that have no magnetic order. Its competing phases and elements may have used any of our builds. Put on one zero, their energies agreed within 0.13 meV per atom in nine of ten, but about one magnetic run in fifty ended in another state."}, "notes": ["The moments are spins alone, and a site's is that within a sphere whose radius is about 0.4 of its atom's shortest bond.", "A label such as Co1 counts that element's sites, in the structure's order.", "Moments that are too large can reverse the polarisation's sign, as they do in iron.", "r²SCAN puts the magnetic metals Cr, Fe and Co too low in energy beside many of their compounds, so one that has been made can seem unstable, most of all where that element is among its competing phases.", "In our tests r²SCAN made most magnetic metals' net moments too large, a few by over half. A weak moment can be several times too large, and even a large one may not be real."], "caution": "Some of these results are doubtful; see the notes after them.", "structure": {"cell": {"a": 5.016, "c": 24.782}, "sites": [["La", "6c", 0, 0, 0.1419], ["Sc", "3a", 0, 0, 0], ["Co", "3b", 0, 0, 0.5], ["Co", "6c", 0, 0, 0.3272], ["Co", "18h", 0.1574, 0.8426, 0.4093]], "relaxed_in": "r²SCAN", "starting_structure": "a calculated one from the Alexandria database"}, "values": {"magnetic_order": "ferromagnetic", "kind_of_order_is_decided_in_this_method": true, "net_moment_μB_per_formula_unit": 12.17, "magnetisation_T": 0.79, "site_moments_μB": {"La": -0.3, "Sc": -0.44, "Co1": 1.34, "Co2": 1.91, "Co3": 1.71}, "spin_polarisation_at_fermi_level_percent": -48, "list_of_orders": [{"order": "parallel spins", "energy_meV_per_magnetic_atom": 0}, {"order": "spins opposed in none of the Co2–Co3 pairs at 2.31 Å, none at 2.45 Å and half of the Co1–Co3 pairs at 2.63 Å", "energy_meV_per_magnetic_atom": 19.4}, {"order": "spins opposed in none of the Co2–Co3 pairs at 2.31 Å, all at 2.45 Å and none of the Co1–Co3 pairs at 2.63 Å", "energy_meV_per_magnetic_atom": 88}, {"order": "spins opposed in all of the Co2–Co3 pairs at 2.31 Å, none at 2.45 Å and all of the Co1–Co3 pairs at 2.63 Å", "energy_meV_per_magnetic_atom": 180}]}, "ground_state": {"method": "r²SCAN", "program": "dft", "energy_above_hull_meV_per_atom": 115}, "notes_on_the_results": {"notes": ["By their coarse meshes of k-points, the list's energies can be several meV off.", "The polarisation is averaged over about 0.1 eV, and is negative since it favours the minority spin.", "The opposed moments on La and Sc are too small to count in the order's name, and over 0.5 μB they would make it ferrimagnetic.", "This is the lowest state found from 16 collinear starts. The list's distances and energies, per Co, are from rougher runs with fewer k-points, on the structure relaxed from parallel spins. With the two compared states relaxed and with the full k-points, the best other state lies 15.1 meV per Co higher. The list leaves out further states, from +91 up."]}}